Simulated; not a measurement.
{"formula": "Ba9Sr2Ca", "space_group": "P4/mmm", "property": "magnetic moments under pressure", "method": {"name": "r²SCAN, from cells of slightly less and more volume with the shape and atoms relaxed, at 0 K", "program": "dft", "known_error": "In our tests of r²SCAN on three strongly magnetic metals, the net moment's fall with pressure was within 12% of the measured one in two of them, but three times too small in YFe₂, and in 29 crystals whose d ln m/d ln V was 1 or more, another meta-GGA found no magnetic order in half, and typically differed by a factor of two in the rest."}, "caution": "Some of these results are doubtful; see the notes after them.", "structure": {"cell": {"a": 7.017, "c": 15.46}, "sites": [["Ba", "1a", 0, 0, 0], ["Ba", "2e", 0, 0.5, 0.5], ["Ba", "2g", 0, 0, 0.3317], ["Ba", "4i", 0, 0.5, 0.1619], ["Sr", "2h", 0.5, 0.5, 0.3309], ["Ca", "1c", 0.5, 0.5, 0]], "relaxed_in": "r²SCAN", "starting_structure": "a calculated one from the Alexandria database"}, "values": {"log_moment_slope_with_log_volume": 0.12, "hydrostatic_bulk_modulus_GPa": 9.7}, "ground_state": {"method": "r²SCAN", "program": "dft", "energy_above_hull_meV_per_atom": 13, "magnetic_order": "ferromagnetic"}, "notes_on_the_results": {"notes": ["With 2% less and more volume (steps of 0.02 in ln V), and the shape and atoms relaxed, in the same magnetic order, the pressure changes by +0.20 and −0.19 GPa, which is a bulk modulus of 9.7 GPa. Each 1% of volume changes a by 0.37% and c by 0.26%.", "The integral of the spin density's size, which is 0.55 μB per atom, changes by −0.30% when squeezed and by +0.19% when stretched, so d ln m/d ln V is 0.12. The net moment changes by +0.031 and −0.029 μB per formula unit.", "Its elastic constants give a hydrostatic bulk modulus of 8.4 GPa instead, so the modulus and any slopes are rough.", "The remaining notes are on the crystal's structure and ground state.", "DFT often gives a metal weak moments that the real one lacks, so this one's may not be real."]}, "run_times": {"this_property": ["r²SCAN relaxation in a fixed cell, 7 runs (12 atoms, 128 k-points, spin-polarised): from 51 s (1 step) to 75 s (2 steps) on 16 vCPUs (AMD EPYC), summing to 7.0 min."]}}